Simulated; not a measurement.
{"formula": "RbBaAs", "space_group": "Pnma", "property": "band gap", "method": {"name": "HSE06, without phonons or spin–orbit coupling, but for the values that name the coupling", "program": "dft", "known_error": "In our tests on 150 semiconductors to which it gave 1 to 4 eV, HSE06 missed the measured gap by 0.3 eV on average, and was up to about 1 eV too narrow in ionic ones."}, "values": {"band_gap_eV": 1.66, "gap_type": "direct", "valence_top_at": "Γ", "conduction_bottom_at": "Γ", "least_direct_gap_eV": 1.66, "band_gap_with_spin_orbit_eV": 1.66}, "structure": {"cell": {"a": 8.711, "b": 5.491, "c": 9.574}, "sites": [["Rb", "4c", 0.0101, 0.25, 0.1807], ["Ba", "4c", 0.1608, 0.25, 0.5881], ["As", "4c", 0.2851, 0.25, 0.9076]], "relaxed_in": "r²SCAN+rVV10", "starting_structure": "a calculated one from the Open Quantum Materials Database"}, "ground_state": {"method": "r²SCAN+rVV10", "program": "dft", "energy_above_hull_meV_per_atom": 0, "band_gap_eV": 1.43, "magnetic_order": "none"}, "notes_on_the_results": {"notes": ["Spin–orbit coupling doesn't change the gap in r²SCAN on this structure, and so is taken not to change HSE06's."]}, "run_times": {"this_property": ["HSE06 single point with band energies (12 atoms, 45 k-points, bands at 7 k-points): 22 s on 32 vCPUs (Intel Xeon).", "r²SCAN single point, 2 runs (12 atoms): 14 s (24 k-points) and 17 s (90 k-points) on 4 vCPUs (Intel Xeon).", "r²SCAN single point with band energies, 2 runs (12 atoms, 24 k-points): 12 s (bands at 4 k-points) and 31 s (bands at 35 k-points) on 4 vCPUs (Intel Xeon).", "r²SCAN+SOC single point with band energies (12 atoms, 24 k-points, with a search for the band edges over many further k-points): 16 s on 16 vCPUs (Intel Xeon).", "Together these used 21 vCPU-minutes.", "Of these, the runs added for a study of the band edges with spin–orbit coupling (methods run: r²SCAN, r²SCAN+SOC) used 9.2 vCPU-minutes.", "A calculation may also rest on runs that weren't added for it."]}}